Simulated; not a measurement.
{"formula": "TlBiBr4", "space_group": "C2/c", "property": "spin–orbit splittings at the band edges", "method": {"name": "r²SCAN with spin–orbit coupling", "program": "dft", "known_error": "In our tests on 11 semiconductors with no atom heavier than tellurium, r²SCAN's split-off energies were typically 5% under the measured ones (in Carrier and Wei, arXiv:cond-mat/0403409), while its gaps are usually too narrow, and its spin splittings have had only one test against measurement (Sakano et al., arXiv:1205.3005)."}, "notes": ["The bands, and so the gap, were made self-consistent with spin–orbit coupling, with no atom moved.", "The crystal has an inversion, which with time reversal keeps every level twofold, so no band's spins are split.", "Coordinates of k are in the reciprocal axes of the conventional cell.", "The remaining notes are on the crystal's structure and ground state.", "Without spin–orbit coupling, the gap in r²SCAN+rVV10 of a compound of Pb, Bi or Po can be far wider than the real one, as it is in PbTe and Bi₂Te₃.", "With spin–orbit coupling a gap in r²SCAN+rVV10 is usually too narrow, so it needn't be nearer the real one than the gap without."], "structure": {"cell": {"a": 7.901, "b": 18.714, "c": 6.745, "beta": 116.25}, "sites": [["Tl", "4e", 0, 0.1911, 0.25], ["Bi", "4e", 0, 0.4311, 0.25], ["Br", "8f", 0.2355, 0.4495, 0.715], ["Br", "8f", 0.2361, 0.3288, 0.2042]], "relaxed_in": "r²SCAN+rVV10", "starting_structure": "a calculated one from the Alexandria database"}, "values": {"r²SCAN_gap_without_the_coupling_eV": 3.01, "r²SCAN_gap_with_the_coupling_eV": 2.16, "valence_top_at": "near k = (0, 0.27, 0)", "conduction_bottom_at": "zone-boundary point k = (0, 1, 0)", "valence_spin_splitting_meV": 0, "valence_spin_splitting_coefficient_α_eV_Å": 0, "conduction_spin_splitting_meV": 0, "conduction_spin_splitting_coefficient_α_eV_Å": 0}, "ground_state": {"method": "r²SCAN+rVV10", "program": "dft", "energy_above_hull_meV_per_atom": 52, "magnetic_order": "none"}, "notes_on_the_results": {"notes": ["Without the coupling, neither edge is a threefold level that lies clear of the other bands, so no split-off energy is given."]}, "run_times": {"this_property": ["r²SCAN single point, 2 runs (12 atoms): 15 s (24 k-points) and 29 s (90 k-points) on 4 vCPUs (Intel Xeon).", "r²SCAN single point with band energies (12 atoms, 24 k-points, bands at 81 k-points): 16 s on 16 vCPUs (Intel Xeon).", "r²SCAN single point with band energies (12 atoms, 24 k-points, bands at 21 k-points): 24 s on 4 vCPUs (Intel Xeon).", "r²SCAN+SOC single point with band energies (12 atoms, 24 k-points, with a search for the band edges): 5.4 min on 16 vCPUs (Intel Xeon).", "Together these used 95 vCPU-minutes."]}}